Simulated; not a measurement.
{"formula": "Ba2YFe3O8", "space_group": "P4/mmm", "property": "surface energy and band edges", "of": {"face": "(1 0 3)", "termination": "half a plane of O, with O at 0.15 Å and O at 0.41 Å beneath it as cut"}, "method": {"name": "r²SCAN+U (U = 2.5 eV on Fe) on a slab, with HSE06 for the band edges that are marked so", "program": "dft", "known_error": "Magnets with a gap are untested, and on ten faces of other crystals ionisation energies were on average 0.8 eV too low in r²SCAN and 0.4 eV off in HSE06, and up to 1.7 and 1.1 too low. No slab in those tests had a U."}, "notes": ["The slab was started in the crystal's magnetic order, and no other was tried at the face.", "The moments are sizes, for each element's outermost atoms, however deep those lie. Each is within a sphere whose radius is about 0.4 of its atom's shortest bond, so a change in that bond at the face changes the value by that alone.", "The cut leaves half of one plane on each side, and a face that ends in a whole plane can have very different values.", "The cut breaks 21.4 Ba–O (2.75 to 3.26 Å), 7.6 Fe–O (1.96 to 2.18 Å) and 3.1 Y–O (2.40 Å) bonds per nm², for the two new faces together.", "With a U, the d or f electrons at a face may have several states, and no other was sought.", "The slab is bare and stoichiometric. A learned potential (PET-OMat) chose its cut and starting positions, from which r²SCAN+U relaxed it, with its middle held. A reconstruction may have been missed.", "The remaining notes are on the crystal's structure and ground state.", "In our tests on oxides, the gap in r²SCAN with a U missed measured ones by 0.5 eV on average, and was about as often too wide as too narrow.", "r²SCAN+U can choose the wrong magnetic order, or give one to a crystal that really has none."], "caution": "Some of these results are doubtful; see the notes after them.", "values": {"surface_energy_J_per_m2": 1.1, "ionisation_energy_eV": 4.7, "electron_affinity_eV": 3.23, "ionisation_energy_hse06_eV": 5.33, "electron_affinity_hse06_eV": 2.87, "gap_at_face_eV": 1.48, "tensile_surface_stress_averaged_over_directions_N_per_m": 0.8, "outer_atoms_move_out_from_slab_middle_A": {"O": 0.12}, "moment_within_spheres_of_topmost_atoms_μB": {"Fe": 3.6}, "their_moment_within_spheres_in_the_crystal_μB": {"Fe": 3.77}}, "structure": {"cell": {"a": 3.924, "c": 11.835}, "sites": [["Ba", "2g", 0, 0, 0.3376], ["Y", "1a", 0, 0, 0], ["Fe", "1d", 0.5, 0.5, 0.5], ["Fe", "2h", 0.5, 0.5, 0.1599], ["O", "2e", 0, 0.5, 0.5], ["O", "2h", 0.5, 0.5, 0.3156], ["O", "4i", 0, 0.5, 0.1173]], "relaxed_in": "r²SCAN+U (U = 2.5 eV on Fe)", "starting_structure": "a calculated one from the Materials Project", "slab": {"atoms": 168, "thickness_A": 16.7, "surface_cell": {"a": 7.85, "b": 16.69, "gamma": 90.0}}}, "ground_state": {"method": "r²SCAN+U", "program": "dft", "energy_above_hull_meV_per_atom": 1, "magnetic_order": "antiferromagnetic"}, "notes_on_the_results": {"notes": ["Those differ slightly, which adds to the error of any difference between the runs, and can by itself fail a check."]}, "run_times": {"this_property": ["The learned potential PET-OMat, first guess at the structure, which DFT may not use (28 atoms): 10 s on 4 vCPUs (AMD EPYC).", "The learned potential PET-OMat, screening and relaxations of candidate slabs, 8 runs: from 14 s (at most 96 atoms) to 6.2 min (at most 200 atoms, 7 faces) on 16 vCPUs (AMD EPYC), summing to 19 min.", "r²SCAN+U single point, 31 runs (spin-polarised): from 22 s (28 atoms, 63 k-points) to 24 min (168 atoms, 9 k-points, cell with vacuum) on 16 vCPUs (AMD EPYC), summing to 2.3 h.", "r²SCAN+U single point, 4 runs (28 atoms, spin-polarised): from 52 s to 79 s (both of those: 48 k-points) on 4 vCPUs (AMD EPYC), summing to 4.3 min.", "r²SCAN+U single point, 4 runs (spin-polarised, cell with vacuum): from 15 min (140 atoms, 35 k-points) to 48 min (168 atoms, 28 k-points) on 32 vCPUs (AMD EPYC), summing to 2.2 h.", "r²SCAN+U single point, 2 runs (140 atoms, spin-polarised, cell with vacuum): 22 min (9 k-points) and 1.8 h (49 k-points) on 32 vCPUs.", "r²SCAN+U relaxation in a fixed cell, 11 runs (spin-polarised, cell with vacuum): from 1.7 min (84 atoms, 6 k-points, 6 steps) to 24 min (168 atoms, 6 k-points, 9 steps) on 16 vCPUs (AMD EPYC), summing to 76 min.", "r²SCAN+U relaxation in a fixed cell, 2 runs (168 atoms, spin-polarised, cell with vacuum): 37 min (9 k-points, 17 steps) and 49 min (15 k-points, 9 steps) on 32 vCPUs (AMD EPYC).", "r²SCAN+U single point with band energies (168 atoms, 28 k-points, bands at 15 k-points, spin-polarised, cell with vacuum): 31 min on 32 vCPUs (AMD EPYC).", "r²SCAN+U single point with band energies (28 atoms, 25 k-points, bands at 1 k-point, spin-polarised): 27 s on 4 vCPUs (AMD EPYC).", "r²SCAN+U single point with band energies, 5 runs (spin-polarised, cell with vacuum): from 6.3 min (140 atoms, 6 k-points, bands at 14 k-points) to 18 min (168 atoms, 8 k-points, bands at 17 k-points) on 16 vCPUs (AMD EPYC), summing to 62 min.", "HSE06 single point with band energies (28 atoms, 25 k-points, bands at 2 k-points, spin-polarised): 63 s on 16 vCPUs (AMD EPYC).", "HSE06 single point, 2 runs (112 atoms, spin-polarised, cell with vacuum): 22 min (6 k-points) and 24 min (9 k-points) on 32 vCPUs (Intel Xeon).", "HSE06 single point, 4 runs (spin-polarised, cell with vacuum): from 3.4 min (84 atoms, 2 k-points) to 15 min (112 atoms, 3 k-points) on 16 vCPUs (AMD EPYC), summing to 29 min.", "Together these used 313 vCPU-hours.", "These runs were for 8 cuts of its faces together."]}}